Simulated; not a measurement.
{"formula": "Mo3Pd2N", "space_group": "P4_132", "property": "relaxed structure and formation energy", "method": {"name": "r²SCAN", "program": "dft", "known_error": "On alloys and other crystals with few anions or none in our tests, it missed measured formation enthalpies by 0.05 eV per atom and volumes by 1.5% on average. Its competing phases and elements may have used one too. Put on one zero, their energies agreed within 0.13 meV per atom in nine of ten, but about one magnetic run in fifty ended in another state."}, "notes": ["A learned potential took the relaxation's first steps, and DFT finished it. No distortion of lower symmetry was looked for, except any that an order of spins or orbitals brings, so the crystal may be unstable against one.", "The hull is built from a list of measured and predicted phases of these elements, in the same method. Most of those were relaxed by a learned potential and then loosely by DFT, which in a few left the potential's cell as it was.", "In our tests the cohesive energies of 22 transition metals missed by 0.4 eV per atom on average, and a compound carries its elements' errors in proportion.", "The states at the Fermi level are averaged over about 0.1 eV.", "The formation energy is relative to bcc Mo, fcc Pd (ferromagnetic in r²SCAN, unlike the real metal; the moments lower it by about 10 meV per atom) and N₂ molecules.", "Our list of phases has no other structure of this formula, so none was compared."], "values": {"formation_energy_eV_per_atom": -0.238, "energy_above_hull_meV_per_atom": 0, "cohesive_energy_eV_per_atom": 5.22, "band_gap_eV": 0.0, "states_at_fermi_level_per_eV_per_atom": 0.27, "unenhanced_sommerfeld_coefficient_mJ_per_K2_per_mol_of_atoms": 0.64, "density_g_per_cm3": 10.76, "volume_Å3_per_atom": 13.24, "magnetic_order": "none", "dimensions_of_bonding": 3, "is_polar": false, "nearest_neighbours_Å": {"Mo–N": 2.14, "Pd–Pd": 2.57}, "neighbours": {"Mo": "2 N at 2.14 Å (155° apart), 6 Pd (2 at 2.75, 2 at 2.88 and 2 at 2.89 Å) and 6 Mo (4 at 2.86 and 2 at 2.89 Å)", "Pd": "3 Pd at 2.57 Å and 9 Mo (3 at 2.75, 3 at 2.88 and 3 at 2.89 Å)", "N": "6 Mo at 2.14 Å"}, "lowest_mixture_of_other_formulas": [{"formula": "MoPd2", "space_group": "Immm", "share_of_atoms": 0.5, "formation_energy_eV_per_atom": -0.079, "structure_is_from": "the Materials Project"}, {"formula": "Mo5N6", "space_group": "P6_3/mcm", "share_of_atoms": 0.306, "formation_energy_eV_per_atom": -0.595, "structure_is_by_analogy": true}, {"formula": "Mo", "share_of_atoms": 0.194}], "energy_above_that_mixture_meV_per_atom": -17}, "measured": ["Measured at an unlisted temperature: a = 6.818 Å (El-Himri et al., Journal of Materials Chemistry 11, 2311, 2001; COD 7221282). The relaxed volume is 0.2% larger. In the measured cell, the relaxed fractional coordinates put every atom within 0.02 Å of its measured place.", "Measured: volume 13.20 Å³/atom (diffraction)."], "structure": {"cell": {"a": 6.823}, "sites": [["Mo", "12d", 0.125, 0.2019, 0.4519], ["Pd", "8c", 0.0601, 0.0601, 0.0601], ["N", "4a", 0.375, 0.375, 0.375]], "relaxed_in": "r²SCAN", "before_relaxation": {"source": "a measured one from the Crystallography Open Database", "space_group": "P4_132", "cell": {"a": 6.818}, "sites": [["Mo", "12d", 0.125, 0.2026, 0.4526], ["Pd", "8c", 0.0611, 0.0611, 0.0611], ["N", "4a", 0.375, 0.375, 0.375]]}}, "notes_on_the_results": {"notes": ["The relaxed crystal is itself among the listed phases, one from the Materials Project, and the Materials Project or the COD lists a sample in its space group.", "No lower state came from starting with parallel spins."]}, "run_times": {"relaxation_and_ground_state": ["The learned potential PET-MAD, first guess at the structure, which DFT may not use (24 atoms): 21 s on 4 vCPUs (Intel Xeon).", "r²SCAN single point, 5 runs (24 atoms): from 10 s (5×5×5 k-mesh, light settings) to 1.7 min (5×5×5 k-mesh, spin-polarised, light settings) on 4 vCPUs, summing to 3.3 min.", "r²SCAN relaxation (24 atoms, 128 k-points, 5 steps): 36 s on 4 vCPUs (Intel Xeon 6975P-C).", "r²SCAN single point with band energies (24 atoms, 128 k-points, bands at 48 k-points): 60 s on 4 vCPUs (Intel Xeon 6975P-C).", "Together these used 21 vCPU-minutes."]}}